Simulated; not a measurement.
{"formula": "C15H14ClN5O4", "space_group": "C2/c", "property": "electric field gradients and quadrupole couplings", "method": {"name": "r²SCAN+rVV10", "program": "dft", "known_error": "In our tests on 74 crystals, 83 quadrupole couplings of various elements lay typically 10% from the measured ones, and within 25% four times in five, though small ones can be far off."}, "notes": ["The gradients are for atoms at rest. Vzz is the tensor's principal value of largest size. A coupling is the size of eQVzz/h, for the isotope's tabulated quadrupole moment Q (Stone, IAEA, INDC(NDS)-0833, 2021). A site's number counts its element's sites in the structure's order.", "Our tests had no ²H, and no ¹⁴N in a molecule. Where water or a CH₃, NH₃ or NH₄ group turns, a measured coupling is an average, and can be far smaller.", "The remaining notes are on the crystal's structure and ground state.", "In a crystal of molecules, the gap in r²SCAN+rVV10 was typically 35 to 45% narrower than by G₀W₀ in our tests."], "caution": "Some of these results are doubtful; see the notes after them.", "values": {"sites": {"C1": {"Vzz_1e21_V_per_m2": 3.93, "asymmetry": 0.03}, "C2": {"Vzz_1e21_V_per_m2": -2.6, "asymmetry": 0.25}, "C3": {"Vzz_1e21_V_per_m2": 1.36, "asymmetry": 0.8}, "C4": {"Vzz_1e21_V_per_m2": 3.07, "asymmetry": 0.74}, "C5": {"Vzz_1e21_V_per_m2": 3.87, "asymmetry": 0.02}, "C6": {"Vzz_1e21_V_per_m2": 2.08, "asymmetry": 0.45}, "C7": {"Vzz_1e21_V_per_m2": -2.43, "asymmetry": 0.38}, "C8": {"Vzz_1e21_V_per_m2": 2.61, "asymmetry": 0.08}, "H1": {"Vzz_1e21_V_per_m2": 2.42, "asymmetry": 0.12, "isotope": "2H", "quadrupole_coupling_size_MHz": 0.167, "highest_NQR_line_MHz": 0.13}, "H2": {"Vzz_1e21_V_per_m2": 2.87, "asymmetry": 0.04, "isotope": "2H", "quadrupole_coupling_size_MHz": 0.198, "highest_NQR_line_MHz": 0.151}, "H3": {"Vzz_1e21_V_per_m2": 2.75, "asymmetry": 0.04, "isotope": "2H", "quadrupole_coupling_size_MHz": 0.19, "highest_NQR_line_MHz": 0.145}, "H4": {"Vzz_1e21_V_per_m2": 2.86, "asymmetry": 0.06, "isotope": "2H", "quadrupole_coupling_size_MHz": 0.198, "highest_NQR_line_MHz": 0.151}, "H5": {"Vzz_1e21_V_per_m2": 2.84, "asymmetry": 0.08, "isotope": "2H", "quadrupole_coupling_size_MHz": 0.197, "highest_NQR_line_MHz": 0.152}, "H6": {"Vzz_1e21_V_per_m2": 2.86, "asymmetry": 0.11, "isotope": "2H", "quadrupole_coupling_size_MHz": 0.198, "highest_NQR_line_MHz": 0.154}, "H7": {"Vzz_1e21_V_per_m2": 2.92, "asymmetry": 0.06, "isotope": "2H", "quadrupole_coupling_size_MHz": 0.202, "highest_NQR_line_MHz": 0.154}, "H8": {"Vzz_1e21_V_per_m2": 3.1, "asymmetry": 0.23, "isotope": "2H", "quadrupole_coupling_size_MHz": 0.214, "highest_NQR_line_MHz": 0.173}, "O1": {"Vzz_1e21_V_per_m2": 19.9, "asymmetry": 0.02, "isotope": "17O", "quadrupole_coupling_size_MHz": 12.3, "highest_NQR_line_MHz": 3.69}, "O2": {"Vzz_1e21_V_per_m2": 19.4, "asymmetry": 0.02, "isotope": "17O", "quadrupole_coupling_size_MHz": 12.0, "highest_NQR_line_MHz": 3.59}, "N1": {"Vzz_1e21_V_per_m2": 4.85, "asymmetry": 0.84, "isotope": "14N", "quadrupole_coupling_size_MHz": 2.4, "highest_NQR_line_MHz": 2.3}, "N2": {"Vzz_1e21_V_per_m2": -8.71, "asymmetry": 0.01, "isotope": "14N", "quadrupole_coupling_size_MHz": 4.31, "highest_NQR_line_MHz": 3.25}, "N3": {"Vzz_1e21_V_per_m2": -7.77, "asymmetry": 0.42, "isotope": "14N", "quadrupole_coupling_size_MHz": 3.84, "highest_NQR_line_MHz": 3.28}, "Cl": {"Vzz_1e21_V_per_m2": 0.88, "asymmetry": 0.81, "Vzz_axis": "at 84° to its shortest bond (to O)", "isotope": "35Cl", "quadrupole_coupling_size_MHz": 1.73, "highest_NQR_line_MHz": 0.958}}}, "structure": {"cell": {"a": 10.505, "b": 19.298, "c": 7.609, "beta": 108.02}, "sites": [["C", "4e", 0, 0.2192, 0.25], ["C", "8f", 0.0939, 0.112, 0.1941], ["C", "8f", 0.0938, 0.1841, 0.1907], ["C", "8f", 0.1559, 0.105, 0.6891], ["C", "8f", 0.1528, 0.4134, 0.4102], ["C", "8f", 0.1759, 0.4838, 0.4076], ["C", "8f", 0.2129, 0.006, 0.1421], ["C", "8f", 0.239, 0.3676, 0.3616], ["H", "4e", 0, 0.0237, 0.25], ["H", "4e", 0, 0.2754, 0.25], ["H", "8f", 0.069, 0.3942, 0.4508], ["H", "8f", 0.0883, 0.1392, 0.7297], ["H", "8f", 0.1116, 0.4785, 0.9439], ["H", "8f", 0.1682, 0.2109, 0.1447], ["H", "8f", 0.2263, 0.312, 0.3645], ["H", "8f", 0.2585, 0.1071, 0.1138], ["O", "8f", 0.0794, 0.3517, 0.9008], ["O", "8f", 0.0887, 0.2656, 0.6838], ["N", "4e", 0, 0.0776, 0.25], ["N", "8f", 0.1305, 0.0371, 0.6904], ["N", "8f", 0.1882, 0.0766, 0.1421], ["Cl", "4e", 0, 0.6921, 0.25]], "relaxed_in": "r²SCAN+rVV10", "starting_structure": "a measured one from the Crystallography Open Database"}, "ground_state": {"method": "r²SCAN+rVV10", "program": "dft", "energy_above_hull_meV_per_atom": 416, "magnetic_order": "none"}, "notes_on_the_results": {"notes": ["By Löwdin's projections, Cl's p orbital along the axis of Vzz holds 1.01 electrons, and the two across it 1.01 each on average. These counts move charge from anions to cations, so they compare only between sites with like neighbours, and to about 0.03 electron. In our tests an imbalance of under 0.2 electron followed the gradient poorly.", "Where the asymmetry is near 1, Vzz's sign and axis say little.", "The remaining notes are on the crystal's structure and ground state.", "Its volume ends 6% smaller than in the measured structure from which it began. The calculation leaves out thermal and zero-point expansion."]}, "run_times": {"this_property": ["r²SCAN+rVV10 single point with electric field gradients (78 atoms, 48 k-points): 15 s on 16 vCPUs (AMD EPYC).", "r²SCAN+rVV10 single point (78 atoms, 48 k-points): 54 s on 16 vCPUs (Intel Xeon).", "Together these used 18 vCPU-minutes."]}}